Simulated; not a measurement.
{"formula": "K3Ca(AsO4)2", "space_group": "C2/m", "property": "magnetocrystalline anisotropy and orbital moments", "method": {"name": "r²SCAN with spin–orbit coupling, by second variation with a local stand-in for r²SCAN's exchange–correlation kernel in the spins' response", "program": "dft", "known_error": "Our tests hardly cover such a crystal, and so don't give its error."}, "notes": ["These values belong to the calculated collinear order, which may well not be the real one, and another order would have others.", "The finest k-mesh has 384 points, with 127 empty bands and a smearing of 0.05 eV.", "The anisotropy is for 0 K, and includes the dipolar energy.", "An element's sites are numbered as they come in the structure.", "The remaining notes are on the crystal's structure and ground state.", "Where the moments lie on non-metals, the gap in r²SCAN can be far narrower than a hybrid functional's.", "r²SCAN can choose the wrong magnetic order, or give one to a crystal that really has none."], "caution": "Some of these results are doubtful; see the notes after them.", "values": {"anisotropy_constant_MJ_per_m3": 0.0027, "anisotropy_energy_meV_per_magnetic_atom": 0.0019, "easy_axis": "[1 0 0.02]", "hard_axis": "[0.08 0 1]", "direction_is_clear_of_the_known_error": false, "spin_magnetisation_T": 0.05}, "structure": {"cell": {"a": 10.177, "b": 5.876, "c": 7.486, "beta": 97.06}, "sites": [["K", "2a", 0, 0, 0], ["K", "4i", 0.3307, 0, 0.3188], ["Ca", "2c", 0, 0, 0.5], ["As", "4i", 0.346, 0, 0.7624], ["O", "4i", 0.1795, 0, 0.7293], ["O", "4i", 0.3887, 0, 0.9918], ["O", "8j", 0.094, 0.266, 0.3287]], "relaxed_in": "r²SCAN", "starting_structure": "a calculated one, made by putting other elements into a structure from the Materials Project or the Crystallography Open Database and relaxing it with the learned potential PET-OMat"}, "ground_state": {"method": "r²SCAN", "program": "dft", "energy_above_hull_meV_per_atom": 40, "magnetic_order": "ferromagnetic", "kind_of_order_is_decided_in_this_method": false}, "notes_on_the_results": {"notes": ["These values may be far off, even in sign, since it is an insulator in which O's moment isn't that of a d shell.", "Spin–orbit coupling is added to the collinear state by second variation. In r²SCAN the spin moments within atomic spheres are O1 0.04, O2 0.40 μB. Without spin–orbit coupling, and on a rough k-mesh, the gap is about 1.5 eV.", "The easiest direction comes out as [1 0 0.02]. Spins along b cost 0.0019 meV per magnetic atom more, and along [0.08 0 1], the hardest, 0.0031. The barrier between the first two is K = 0.0027 MJ/m³. K is less than semilocal functionals usually miss by in an insulator, so which direction is easier isn't settled.", "In meV per magnetic atom, the energy along b less that along [1 0 0.02] is made of +0.0005 from spin–orbit coupling in second variation and +0.0014 from the dipolar fields of every atom's moment, an anion's too (without a sample's shape). Half the change in each element's spin–orbit energy is K +0.0000, Ca +0.0000, As +0.0002, O +0.0003. That splits what two elements cause together equally between them, and would add up to the first part if second order were exact.", "Orbital moments within atomic spheres are all under 0.002 μB.", "The anisotropy field 2|K|/M would be 0.128 T and the hardness 1.11, but no field, magnetic hardness or energy product is given as a value, since K's sign isn't settled.", "The remaining notes are on the crystal's structure and ground state.", "The magnetic order is undecided, since the lowest states are too close to rank with confidence.", "The gap depends on the order: in r²SCAN and on the same k-points, another state, with opposed spins and no net moment, has a gap that is 0.06 eV wider."]}, "run_times": {"this_property": ["r²SCAN single point with force-theorem magnetic anisotropy (14 atoms, 48 k-points, spin-polarised): 1.7 min on 4 vCPUs (Intel Xeon).", "r²SCAN single point with force-theorem magnetic anisotropy (14 atoms, 48 k-points, 384-point k-mesh for the non-self-consistent bands, spin-polarised): 70 s on 16 vCPUs (Intel Xeon).", "pymatgen, Ewald sums of magnetic dipoles: 1 s on 4 vCPUs (Intel Xeon).", "Together these used 26 vCPU-minutes."]}}